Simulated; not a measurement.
{"material": "amorphous Al₀.₇B₀.₃O₁.₅ on GaN", "family": "amorphous insulators on GaN and silicon carbide", "design": {"channel": "GaN", "host": "Al", "guest": "B", "share": 0.3, "nitrogen": 0}, "what": "one periodic stack of amorphous Al₀.₇B₀.₃O₁.₅ and GaN(0001), with two interfaces", "formula": "Al38Ga120B16H18N120O90", "method": "Quenched from the melt with the learned potential PET-MAD, and partly relaxed in r²SCAN with the channel's inner planes held. The barriers use this stack's line-up, HSE06 edges for the channel, and dielectric-dependent PBE0 edges for the vibrating glass. The channel is two mirrored halves, whose backs are capped with hydrogen and face each other across a gap.", "check_against_measurements": {"summary": "Barriers for holes were compared with 18 photoemission values from three groups, mostly of simple oxides on GaN. A change of insulator within one group's values was 0.63 eV off, against 1.03 eV for predicting no change, but among the metal oxides alone it was hardly better than predicting no change. Barriers for electrons failed the same check (1.6 eV off, no better than no change), and oxynitrides, the interface's own dipole and the other properties are unchecked.", "properties": {"barrier for holes": {"bar": "missed, with an error in a change of 0.63 eV, where 0.5 was allowed and predicting no change gives 1.03", "least_change_taken_as_resolved": "0.65 eV"}}, "failed": {"barrier for electrons": "an error in a change of 1.63 eV, against a bar of 0.50 and 1.60 for predicting no change"}}, "known_limit": "Against 12 measured cases on GaN and SiC, ten of this method's conduction edges were within about 0.8 eV, as often high as low. MgO's was about 3 eV too low, and that of an oxide of Al and Ti 1.5 eV too high. So a change in the barrier for electrons between insulators was no better than predicting none.", "caveats": ["By our own rule, a cell is partly crystallised if its cations' strongest Bragg peak is over half a perfect crystal's. Glassy ones have 0.15 to 0.4 of it, and some lie between.", "The hybrid's gaps of these glasses can miss those of real films by about 2 eV either way. Silica's is 9.9 eV against a measured 8.9 (Afanas'ev and Stesmans, 2000), and MgO's barriers on GaN are 2.3 eV for holes and 0.1 for electrons, against a measured 1.2 and 2.8 (Supardan and colleagues, 2019)."], "against_photoemission": "This very pair wasn't compared. In the check's Al₂O₃ on GaN, the insulator's conduction edge over the channel's valence edge is 0.13 eV above the median of 3 series of measurements (whose values span 0.8 eV), and the barrier for holes is within 0.1 eV of the median of 2 series of measurements (whose values span 0.8 eV). This design may miss by another amount.", "quench_ps": 13.8, "partly_crystallised": false, "strongest_bragg_peak_of_the_cations": 0.161, "barriers_ev": {"electrons": 3.979, "holes": 1.027}, "r2scan_gap_at_one_k_point_ev": 0.213, "largest_force_left_ev_angstrom": 0.105, "structure_from_learned_potential": {"lattice_angstrom": [[9.567, 5.524, 0.0], [-9.567, 5.524, 0.0], [0.0, 0.0, 47.64]], "sites_fractional": [["Ga", 0.997, 0.4981, 0.5863], ["Ga", 0.1676, 0.8249, 0.5857], ["Ga", 0.9951, 0.9968, 0.5868], ["Ga", 0.1696, 0.334, 0.5886], ["Ga", 0.3317, 0.6615, 0.5891], ["Ga", 0.3263, 0.1612, 0.5883], ["Ga", 0.5034, 0.5032, 0.5887], ["Ga", 0.6674, 0.8375, 0.5893], ["Ga", 0.4962, 0.0015, 0.5932], ["Ga", 0.6653, 0.3393, 0.59], ["Ga", 0.8327, 0.6674, 0.5854], ["Ga", 0.8299, 0.1617, 0.5878], ["N", 0.167, 0.6591, 0.5737], ["N", 0.3329, 0.9984, 0.5755], ["N", 0.1627, 0.1651, 0.5749], ["N", 0.3352, 0.4991, 0.5753], ["N", 0.4956, 0.8341, 0.5777], ["N", 0.4946, 0.3306, 0.5766], ["N", 0.6645, 0.67, 0.5745], ["N", 0.8316, 0.9978, 0.5735], ["N", 0.662, 0.168, 0.5773], ["N", 0.832, 0.4997, 0.5738], ["N", 0.004, 0.8336, 0.5747], ["N", 0.9998, 0.3306, 0.5762], ["Ga", 0.1672, 0.6654, 0.5334], ["Ga", 0.3347, 0.0004, 0.5345], ["Ga", 0.1664, 0.1667, 0.5341], ["Ga", 0.3338, 0.5001, 0.5343], ["Ga", 0.4993, 0.8341, 0.5355], ["Ga", 0.4995, 0.3331, 0.5349], ["Ga", 0.6656, 0.6675, 0.534], ["Ga", 0.8327, 0.9993, 0.5335], ["Ga", 0.665, 0.1665, 0.5355], ["Ga", 0.8328, 0.4994, 0.5335], ["Ga", 0.0008, 0.8338, 0.5336], ["Ga", 0.0002, 0.3325, 0.5345], ["N", 0.0, 0.5, 0.521], ["N", 0.1667, 0.8333, 0.521], ["N", 0.0, 0.0, 0.521], ["N", 0.1667, 0.3333, 0.521], ["N", 0.3333, 0.6667, 0.521], ["N", 0.3333, 0.1667, 0.521], ["N", 0.5, 0.5, 0.521], ["N", 0.6667, 0.8333, 0.521], ["N", 0.5, 0.0, 0.521], ["N", 0.6667, 0.3333, 0.521], ["N", 0.8333, 0.6667, 0.521], ["N", 0.8333, 0.1667, 0.521], ["Ga", 0.0, 0.5, 0.4799], ["Ga", 0.1667, 0.8333, 0.4799], ["Ga", 0.0, 0.0, 0.4799], ["Ga", 0.1667, 0.3333, 0.4799], ["Ga", 0.3333, 0.6667, 0.4799], ["Ga", 0.3333, 0.1667, 0.4799], ["Ga", 0.5, 0.5, 0.4799], ["Ga", 0.6667, 0.8333, 0.4799], ["Ga", 0.5, 0.0, 0.4799], ["Ga", 0.6667, 0.3333, 0.4799], ["Ga", 0.8333, 0.6667, 0.4799], ["Ga", 0.8333, 0.1667, 0.4799], ["N", 0.1667, 0.6667, 0.4665], ["N", 0.3333, 1.0, 0.4665], ["N", 0.1667, 0.1667, 0.4665], ["N", 0.3333, 0.5, 0.4665], ["N", 0.5, 0.8333, 0.4665], ["N", 0.5, 0.3333, 0.4665], ["N", 0.6667, 0.6667, 0.4665], ["N", 0.8333, 1.0, 0.4665], ["N", 0.6667, 0.1667, 0.4665], ["N", 0.8333, 0.5, 0.4665], ["N", 0.0, 0.8333, 0.4665], ["N", 1.0, 0.3333, 0.4665], ["Ga", 0.1667, 0.6667, 0.4254], ["Ga", 0.3333, 1.0, 0.4254], ["Ga", 0.1667, 0.1667, 0.4254], ["Ga", 0.3333, 0.5, 0.4254], ["Ga", 0.5, 0.8333, 0.4254], ["Ga", 0.5, 0.3333, 0.4254], ["Ga", 0.6667, 0.6667, 0.4254], ["Ga", 0.8333, 1.0, 0.4254], ["Ga", 0.6667, 0.1667, 0.4254], ["Ga", 0.8333, 0.5, 0.4254], ["Ga", 0.0, 0.8333, 0.4254], ["Ga", 1.0, 0.3333, 0.4254], ["N", 0.0, 0.5, 0.412], ["N", 0.1667, 0.8333, 0.412], ["N", 0.0, 0.0, 0.412], ["N", 0.1667, 0.3333, 0.412], ["N", 0.3333, 0.6667, 0.412], ["N", 0.3333, 0.1667, 0.412], ["N", 0.5, 0.5, 0.412], ["N", 0.6667, 0.8333, 0.412], ["N", 0.5, 0.0, 0.412], ["N", 0.6667, 0.3333, 0.412], ["N", 0.8333, 0.6667, 0.412], ["N", 0.8333, 0.1667, 0.412], ["Ga", 0.0, 0.5, 0.3709], ["Ga", 0.1667, 0.8333, 0.3709], ["Ga", 0.0, 0.0, 0.3709], ["Ga", 0.1667, 0.3333, 0.3709], ["Ga", 0.3333, 0.6667, 0.3709], ["Ga", 0.3333, 0.1667, 0.3709], ["Ga", 0.5, 0.5, 0.3709], ["Ga", 0.6667, 0.8333, 0.3709], ["Ga", 0.5, 0.0, 0.3709], ["Ga", 0.6667, 0.3333, 0.3709], ["Ga", 0.8333, 0.6667, 0.3709], ["Ga", 0.8333, 0.1667, 0.3709], ["N", 0.1667, 0.6667, 0.3574], ["N", 0.3333, 1.0, 0.3574], ["N", 0.1667, 0.1667, 0.3574], ["N", 0.3333, 0.5, 0.3574], ["N", 0.5, 0.8333, 0.3574], ["N", 0.5, 0.3333, 0.3574], ["N", 0.6667, 0.6667, 0.3574], ["N", 0.8333, 1.0, 0.3574], ["N", 0.6667, 0.1667, 0.3574], ["N", 0.8333, 0.5, 0.3574], ["N", 0.0, 0.8333, 0.3574], ["N", 1.0, 0.3333, 0.3574], ["H", 0.3333, 1.0, 0.336], ["H", 0.1667, 0.1667, 0.336], ["H", 0.3333, 0.5, 0.336], ["H", 0.5, 0.8333, 0.336], ["H", 0.6667, 0.6667, 0.336], ["H", 0.6667, 0.1667, 0.336], ["H", 0.8333, 0.5, 0.336], ["H", 0.0, 0.8333, 0.336], ["H", 1.0, 0.3333, 0.336], ["Ga", 0.0053, 0.5028, 0.9998], ["Ga", 0.1719, 0.8356, 0.9966], ["Ga", 0.0112, 0.0168, 0.9954], ["Ga", 0.1752, 0.3402, 0.0023], ["Ga", 0.3398, 0.6777, 0.0035], ["Ga", 0.3329, 0.1679, 0.0018], ["Ga", 0.5046, 0.5064, 0.004], ["Ga", 0.6712, 0.8434, 0.0021], ["Ga", 0.5014, 0.0043, 0.0019], ["Ga", 0.6673, 0.3371, 0.9981], ["Ga", 0.8337, 0.6746, 0.9984], ["Ga", 0.8406, 0.1782, 0.999], ["N", 0.1669, 0.6704, 0.0136], ["N", 0.3311, 0.9997, 0.014], ["N", 0.1719, 0.1734, 0.015], ["N", 0.3395, 0.5099, 0.0154], ["N", 0.5061, 0.843, 0.0154], ["N", 0.5029, 0.3371, 0.0136], ["N", 0.6729, 0.674, 0.0154], ["N", 0.8415, 0.0108, 0.0118], ["N", 0.6702, 0.1732, 0.0128], ["N", 0.8358, 0.5054, 0.0106], ["N", 0.0046, 0.8409, 0.0094], ["N", 0.0077, 0.3404, 0.014], ["Ga", 0.1659, 0.6674, 0.0545], ["Ga", 0.3321, 0.9989, 0.0546], ["Ga", 0.1667, 0.1667, 0.055], ["Ga", 0.3336, 0.5008, 0.0557], ["Ga", 0.5013, 0.8348, 0.0557], ["Ga", 0.5004, 0.3331, 0.0548], ["Ga", 0.6683, 0.668, 0.0555], ["Ga", 0.8361, 0.0026, 0.0536], ["Ga", 0.6676, 0.1677, 0.0541], ["Ga", 0.8333, 0.5008, 0.0535], ["Ga", 0.0014, 0.8354, 0.0526], ["Ga", 0.0009, 0.3341, 0.0547], ["N", 0.0, 0.5, 0.068], ["N", 0.1667, 0.8333, 0.068], ["N", 0.0, 0.0, 0.068], ["N", 0.1667, 0.3333, 0.068], ["N", 0.3333, 0.6667, 0.068], ["N", 0.3333, 0.1667, 0.068], ["N", 0.5, 0.5, 0.068], ["N", 0.6667, 0.8333, 0.068], ["N", 0.5, 0.0, 0.068], ["N", 0.6667, 0.3333, 0.068], ["N", 0.8333, 0.6667, 0.068], ["N", 0.8333, 0.1667, 0.068], ["Ga", 0.0, 0.5, 0.109], ["Ga", 0.1667, 0.8333, 0.109], ["Ga", 0.0, 0.0, 0.109], ["Ga", 0.1667, 0.3333, 0.109], ["Ga", 0.3333, 0.6667, 0.109], ["Ga", 0.3333, 0.1667, 0.109], ["Ga", 0.5, 0.5, 0.109], ["Ga", 0.6667, 0.8333, 0.109], ["Ga", 0.5, 0.0, 0.109], ["Ga", 0.6667, 0.3333, 0.109], ["Ga", 0.8333, 0.6667, 0.109], ["Ga", 0.8333, 0.1667, 0.109], ["N", 0.1667, 0.6667, 0.1225], ["N", 0.3333, 1.0, 0.1225], ["N", 0.1667, 0.1667, 0.1225], ["N", 0.3333, 0.5, 0.1225], ["N", 0.5, 0.8333, 0.1225], ["N", 0.5, 0.3333, 0.1225], ["N", 0.6667, 0.6667, 0.1225], ["N", 0.8333, 1.0, 0.1225], ["N", 0.6667, 0.1667, 0.1225], ["N", 0.8333, 0.5, 0.1225], ["N", 0.0, 0.8333, 0.1225], ["N", 1.0, 0.3333, 0.1225], ["Ga", 0.1667, 0.6667, 0.1635], ["Ga", 0.3333, 1.0, 0.1635], ["Ga", 0.1667, 0.1667, 0.1635], ["Ga", 0.3333, 0.5, 0.1635], ["Ga", 0.5, 0.8333, 0.1635], ["Ga", 0.5, 0.3333, 0.1635], ["Ga", 0.6667, 0.6667, 0.1635], ["Ga", 0.8333, 1.0, 0.1635], ["Ga", 0.6667, 0.1667, 0.1635], ["Ga", 0.8333, 0.5, 0.1635], ["Ga", 0.0, 0.8333, 0.1635], ["Ga", 1.0, 0.3333, 0.1635], ["N", 0.0, 0.5, 0.177], ["N", 0.1667, 0.8333, 0.177], ["N", 0.0, 0.0, 0.177], ["N", 0.1667, 0.3333, 0.177], ["N", 0.3333, 0.6667, 0.177], ["N", 0.3333, 0.1667, 0.177], ["N", 0.5, 0.5, 0.177], ["N", 0.6667, 0.8333, 0.177], ["N", 0.5, 0.0, 0.177], ["N", 0.6667, 0.3333, 0.177], ["N", 0.8333, 0.6667, 0.177], ["N", 0.8333, 0.1667, 0.177], ["Ga", 0.0, 0.5, 0.2181], ["Ga", 0.1667, 0.8333, 0.2181], ["Ga", 0.0, 0.0, 0.2181], ["Ga", 0.1667, 0.3333, 0.2181], ["Ga", 0.3333, 0.6667, 0.2181], ["Ga", 0.3333, 0.1667, 0.2181], ["Ga", 0.5, 0.5, 0.2181], ["Ga", 0.6667, 0.8333, 0.2181], ["Ga", 0.5, 0.0, 0.2181], ["Ga", 0.6667, 0.3333, 0.2181], ["Ga", 0.8333, 0.6667, 0.2181], ["Ga", 0.8333, 0.1667, 0.2181], ["N", 0.1667, 0.6667, 0.2315], ["N", 0.3333, 1.0, 0.2315], ["N", 0.1667, 0.1667, 0.2315], ["N", 0.3333, 0.5, 0.2315], ["N", 0.5, 0.8333, 0.2315], ["N", 0.5, 0.3333, 0.2315], ["N", 0.6667, 0.6667, 0.2315], ["N", 0.8333, 1.0, 0.2315], ["N", 0.6667, 0.1667, 0.2315], ["N", 0.8333, 0.5, 0.2315], ["N", 0.0, 0.8333, 0.2315], ["N", 1.0, 0.3333, 0.2315], ["H", 0.3333, 1.0, 0.2529], ["H", 0.1667, 0.1667, 0.2529], ["H", 0.3333, 0.5, 0.2529], ["H", 0.5, 0.8333, 0.2529], ["H", 0.6667, 0.6667, 0.2529], ["H", 0.6667, 0.1667, 0.2529], ["H", 0.8333, 0.5, 0.2529], ["H", 0.0, 0.8333, 0.2529], ["H", 1.0, 0.3333, 0.2529], ["O", 0.2976, 0.5464, 0.774], ["O", 0.9022, 0.1037, 0.7643], ["O", 0.3793, 0.4882, 0.6792], ["Al", 0.3975, 0.1402, 0.7924], ["Al", 0.6827, 0.5692, 0.646], ["O", 0.6234, 0.3107, 0.9599], ["B", 0.7484, 0.5115, 0.6895], ["O", 0.8375, 0.5671, 0.6665], ["O", 0.5347, 0.4368, 0.7347], ["Al", 0.9122, 0.1485, 0.804], ["O", 0.136, 0.6485, 0.6784], ["O", 0.0016, 0.5216, 0.6253], ["O", 0.4606, 0.8199, 0.6743], ["O", 0.3102, 0.2457, 0.7789], ["O", 0.0965, 0.2755, 0.7983], ["O", 0.7891, 0.5029, 0.7147], ["O", 0.4225, 0.0478, 0.8587], ["Al", 0.6613, 0.8637, 0.7446], ["Al", 0.5044, 0.0528, 0.8903], ["B", 0.8016, 0.1419, 0.861], ["Al", 0.4561, 0.3947, 0.7684], ["B", 0.1834, 0.2125, 0.699], ["O", 0.5572, 0.3159, 0.7795], ["O", 0.9483, 0.6644, 0.9229], ["O", 0.0861, 0.7151, 0.7667], ["O", 0.0905, 0.8021, 0.7212], ["Al", 0.1436, 0.1523, 0.6407], ["O", 0.2301, 0.0413, 0.8082], ["B", 0.3357, 0.52, 0.857], ["Al", 0.4742, 0.1446, 0.949], ["Al", 0.1848, 0.459, 0.8023], ["Al", 0.454, 0.4608, 0.9019], ["O", 0.8624, 0.2403, 0.9627], ["B", 0.0278, 0.2998, 0.7118], ["O", 0.7665, 0.7614, 0.6678], ["B", 0.6492, 0.6851, 0.9619], ["B", 0.2927, 0.6071, 0.9019], ["O", 0.2703, 0.1116, 0.6264], ["O", 0.274, 0.5808, 0.8745], ["B", 0.759, 0.0128, 0.6386], ["B", 0.4347, 0.6327, 0.7746], ["O", 0.1919, 0.797, 0.9585], ["O", 0.6573, 0.141, 0.8617], ["Al", 0.1488, 0.8915, 0.7844], ["B", 0.967, 0.2242, 0.9066], ["Al", 0.1499, 0.822, 0.6878], ["O", 0.9931, 0.1218, 0.9042], ["Al", 0.352, 0.4916, 0.6443], ["O", 0.8216, 0.1369, 0.6253], ["O", 0.3588, 0.6873, 0.9647], ["O", 0.0183, 0.4907, 0.9594], ["O", 0.9244, 0.4587, 0.8682], ["Al", 0.0786, 0.6482, 0.9365], ["O", 0.3131, 0.9556, 0.6763], ["O", 0.7657, 0.8176, 0.7646], ["Al", 0.9246, 0.9677, 0.7516], ["Al", 0.3613, 0.8282, 0.9431], ["O", 0.9899, 0.0014, 0.6263], ["O", 0.1084, 0.244, 0.7187], ["O", 0.0594, 0.0832, 0.9604], ["Al", 0.8441, 0.4378, 0.6455], ["B", 0.4624, 0.8019, 0.7025], ["O", 0.078, 0.5818, 0.7273], ["O", 0.7537, 0.3152, 0.7555], ["O", 0.7692, 0.0195, 0.6685], ["O", 0.8917, 0.2298, 0.8382], ["O", 0.3547, 0.9753, 0.7719], ["O", 0.058, 0.5125, 0.8084], ["O", 0.4401, 0.9139, 0.9123], ["Al", 0.4541, 0.4131, 0.7004], ["Al", 0.1632, 0.6411, 0.6409], ["O", 0.545, 0.1609, 0.8167], ["O", 0.3321, 0.1563, 0.9626], ["O", 0.7916, 0.5789, 0.772], ["O", 0.0798, 0.9877, 0.7648], ["O", 0.7587, 0.729, 0.8206], ["Al", 0.2687, 0.9645, 0.6413], ["O", 0.6024, 0.113, 0.6897], ["O", 0.2332, 0.3703, 0.9648], ["Al", 0.7908, 0.1727, 0.7539], ["O", 0.2016, 0.8001, 0.6236], ["O", 0.6944, 0.4101, 0.6261], ["O", 0.6823, 0.8843, 0.6267], ["O", 0.7896, 0.8145, 0.9077], ["O", 0.5164, 0.5309, 0.6278], ["O", 0.4976, 0.7729, 0.7673], ["O", 0.7663, 0.6685, 0.9602], ["Al", 0.9169, 0.837, 0.6461], ["O", 0.8547, 0.3218, 0.6655], ["O", 0.6336, 0.5067, 0.9126], ["B", 0.0979, 0.5488, 0.7011], ["Al", 0.7311, 0.8661, 0.6893], ["Al", 0.4464, 0.905, 0.754], ["Al", 0.9465, 0.601, 0.7947], ["Al", 0.6971, 0.2868, 0.7937], ["O", 0.5203, 0.5567, 0.9645], ["O", 0.9727, 0.907, 0.8629], ["O", 0.3349, 0.3135, 0.9198], ["O", 0.9681, 0.0232, 0.8117], ["O", 0.3799, 0.8188, 0.7214], ["O", 0.6123, 0.4713, 0.6799], ["O", 0.5283, 0.1921, 0.9136], ["O", 0.212, 0.3271, 0.6273], ["B", 0.0837, 0.7008, 0.7381], ["Al", 0.9276, 0.8579, 0.8289], ["O", 0.8235, 0.696, 0.6226], ["O", 0.3878, 0.5769, 0.9164], ["O", 0.0144, 0.7748, 0.8095], ["O", 0.5237, 0.5749, 0.78], ["O", 0.7846, 0.0142, 0.8655], ["B", 0.5404, 0.1149, 0.8438], ["Al", 0.659, 0.3674, 0.9236], ["O", 0.5741, 0.782, 0.7114], ["O", 0.0755, 0.8671, 0.6598], ["O", 0.4584, 0.0129, 0.6314], ["O", 0.2958, 0.5005, 0.8303], ["O", 0.0287, 0.3374, 0.9254], ["Al", 0.8036, 0.68, 0.9203], ["Al", 0.7157, 0.6756, 0.7874], ["Al", 0.3578, 0.537, 0.9522], ["O", 0.6307, 0.0096, 0.7467], ["O", 0.8275, 0.9369, 0.7197], ["Al", 0.9289, 0.4082, 0.834], ["O", 0.7737, 0.1779, 0.7923], ["O", 0.4705, 0.9951, 0.9635], ["O", 0.8729, 0.2398, 0.8884], ["O", 0.815, 0.3874, 0.9132], ["Al", 0.2169, 0.2142, 0.946], ["O", 0.4276, 0.4849, 0.8675], ["Al", 0.702, 0.4387, 0.7466], ["Al", 0.8831, 0.9562, 0.8853], ["B", 0.9636, 0.3503, 0.9488], ["O", 0.1103, 0.147, 0.6754], ["Al", 0.7767, 0.1792, 0.6858], ["O", 0.2936, 0.6055, 0.6284], ["Al", 0.4828, 0.9871, 0.6687], ["B", 0.8719, 0.3723, 0.8897], ["O", 0.3153, 0.2431, 0.7037], ["O", 0.6567, 0.8088, 0.9642], ["Al", 0.1393, 0.1307, 0.7939], ["O", 0.2251, 0.6589, 0.9182], ["O", 0.0897, 0.4246, 0.6966], ["O", 0.8115, 0.4372, 0.8134], ["O", 0.8843, 0.2298, 0.7172]]}, "structure_after_r2scan": {"lattice_angstrom": [[9.567, 5.524, 0.0], [-9.567, 5.524, 0.0], [0.0, 0.0, 47.64]], "sites_fractional": [["Ga", 0.9975, 0.4982, 0.5869], ["Ga", 0.1684, 0.8248, 0.5862], ["Ga", 0.9955, 0.9965, 0.5872], ["Ga", 0.1705, 0.334, 0.5891], ["Ga", 0.3321, 0.6612, 0.5896], ["Ga", 0.3267, 0.1608, 0.5889], ["Ga", 0.5044, 0.5032, 0.5893], ["Ga", 0.6679, 0.8368, 0.5895], ["Ga", 0.4963, 0.0014, 0.5934], ["Ga", 0.6662, 0.3388, 0.5904], ["Ga", 0.8336, 0.6671, 0.5861], ["Ga", 0.8299, 0.1607, 0.5882], ["N", 0.1676, 0.6591, 0.574], ["N", 0.3331, 0.9984, 0.5755], ["N", 0.1635, 0.1651, 0.5751], ["N", 0.3361, 0.4991, 0.5755], ["N", 0.4961, 0.8339, 0.5778], ["N", 0.4953, 0.3305, 0.5769], ["N", 0.6656, 0.6694, 0.5747], ["N", 0.8324, 0.9974, 0.5736], ["N", 0.6626, 0.1677, 0.5774], ["N", 0.8329, 0.4997, 0.574], ["N", 0.0046, 0.8335, 0.5748], ["N", 0.0003, 0.3305, 0.5765], ["Ga", 0.1672, 0.6654, 0.5336], ["Ga", 0.3346, 0.0005, 0.5347], ["Ga", 0.1664, 0.1667, 0.5344], ["Ga", 0.334, 0.5002, 0.5346], ["Ga", 0.4993, 0.8341, 0.5357], ["Ga", 0.4995, 0.3331, 0.5352], ["Ga", 0.6659, 0.6675, 0.5342], ["Ga", 0.8329, 0.9993, 0.5337], ["Ga", 0.665, 0.1665, 0.5356], ["Ga", 0.8329, 0.4995, 0.5338], ["Ga", 0.0008, 0.8337, 0.5339], ["Ga", 0.0002, 0.3325, 0.5348], ["N", 0.0, 0.5, 0.521], ["N", 0.1667, 0.8333, 0.521], ["N", 0.0, 0.0, 0.521], ["N", 0.1667, 0.3333, 0.521], ["N", 0.3333, 0.6667, 0.521], ["N", 0.3333, 0.1667, 0.521], ["N", 0.5, 0.5, 0.521], ["N", 0.6667, 0.8333, 0.521], ["N", 0.5, 0.0, 0.521], ["N", 0.6667, 0.3333, 0.521], ["N", 0.8333, 0.6667, 0.521], ["N", 0.8333, 0.1667, 0.521], ["Ga", 0.0, 0.5, 0.4799], ["Ga", 0.1667, 0.8333, 0.4799], ["Ga", 0.0, 0.0, 0.4799], ["Ga", 0.1667, 0.3333, 0.4799], ["Ga", 0.3333, 0.6667, 0.4799], ["Ga", 0.3333, 0.1667, 0.4799], ["Ga", 0.5, 0.5, 0.4799], ["Ga", 0.6667, 0.8333, 0.4799], ["Ga", 0.5, 0.0, 0.4799], ["Ga", 0.6667, 0.3333, 0.4799], ["Ga", 0.8333, 0.6667, 0.4799], ["Ga", 0.8333, 0.1667, 0.4799], ["N", 0.1667, 0.6667, 0.4665], ["N", 0.3333, 1.0, 0.4665], ["N", 0.1667, 0.1667, 0.4665], ["N", 0.3333, 0.5, 0.4665], ["N", 0.5, 0.8333, 0.4665], ["N", 0.5, 0.3333, 0.4665], ["N", 0.6667, 0.6667, 0.4665], ["N", 0.8333, 1.0, 0.4665], ["N", 0.6667, 0.1667, 0.4665], ["N", 0.8333, 0.5, 0.4665], ["N", 0.0, 0.8333, 0.4665], ["N", 1.0, 0.3333, 0.4665], ["Ga", 0.1667, 0.6667, 0.4254], ["Ga", 0.3333, 1.0, 0.4254], ["Ga", 0.1667, 0.1667, 0.4254], ["Ga", 0.3333, 0.5, 0.4254], ["Ga", 0.5, 0.8333, 0.4254], ["Ga", 0.5, 0.3333, 0.4254], ["Ga", 0.6667, 0.6667, 0.4254], ["Ga", 0.8333, 1.0, 0.4254], ["Ga", 0.6667, 0.1667, 0.4254], ["Ga", 0.8333, 0.5, 0.4254], ["Ga", 0.0, 0.8333, 0.4254], ["Ga", 1.0, 0.3333, 0.4254], ["N", 0.0, 0.5, 0.412], ["N", 0.1667, 0.8333, 0.412], ["N", 0.0, 0.0, 0.412], ["N", 0.1667, 0.3333, 0.412], ["N", 0.3333, 0.6667, 0.412], ["N", 0.3333, 0.1667, 0.412], ["N", 0.5, 0.5, 0.412], ["N", 0.6667, 0.8333, 0.412], ["N", 0.5, 0.0, 0.412], ["N", 0.6667, 0.3333, 0.412], ["N", 0.8333, 0.6667, 0.412], ["N", 0.8333, 0.1667, 0.412], ["Ga", 0.0, 0.5, 0.3709], ["Ga", 0.1667, 0.8333, 0.3709], ["Ga", 0.0, 0.0, 0.3709], ["Ga", 0.1667, 0.3333, 0.3709], ["Ga", 0.3333, 0.6667, 0.3709], ["Ga", 0.3333, 0.1667, 0.3709], ["Ga", 0.5, 0.5, 0.3709], ["Ga", 0.6667, 0.8333, 0.3709], ["Ga", 0.5, 0.0, 0.3709], ["Ga", 0.6667, 0.3333, 0.3709], ["Ga", 0.8333, 0.6667, 0.3709], ["Ga", 0.8333, 0.1667, 0.3709], ["N", 0.1667, 0.6667, 0.3574], ["N", 0.3333, 1.0, 0.3574], ["N", 0.1667, 0.1667, 0.3574], ["N", 0.3333, 0.5, 0.3574], ["N", 0.5, 0.8333, 0.3574], ["N", 0.5, 0.3333, 0.3574], ["N", 0.6667, 0.6667, 0.3574], ["N", 0.8333, 1.0, 0.3574], ["N", 0.6667, 0.1667, 0.3574], ["N", 0.8333, 0.5, 0.3574], ["N", 0.0, 0.8333, 0.3574], ["N", 1.0, 0.3333, 0.3574], ["H", 0.3333, 1.0, 0.336], ["H", 0.1667, 0.1667, 0.336], ["H", 0.3333, 0.5, 0.336], ["H", 0.5, 0.8333, 0.336], ["H", 0.6667, 0.6667, 0.336], ["H", 0.6667, 0.1667, 0.336], ["H", 0.8333, 0.5, 0.336], ["H", 0.0, 0.8333, 0.336], ["H", 1.0, 0.3333, 0.336], ["Ga", 0.003, 0.4982, 0.9992], ["Ga", 0.1693, 0.8308, 0.9962], ["Ga", 0.008, 0.0121, 0.9958], ["Ga", 0.1731, 0.336, 0.0022], ["Ga", 0.3373, 0.6731, 0.003], ["Ga", 0.3301, 0.1639, 0.0016], ["Ga", 0.5029, 0.5034, 0.0036], ["Ga", 0.6691, 0.8394, 0.0021], ["Ga", 0.4985, 0.9997, 0.0017], ["Ga", 0.6642, 0.332, 0.9977], ["Ga", 0.8307, 0.6701, 0.9981], ["Ga", 0.8373, 0.1737, 0.9993], ["N", 0.1649, 0.6662, 0.0134], ["N", 0.3284, 0.9956, 0.0139], ["N", 0.17, 0.1698, 0.0151], ["N", 0.3377, 0.5062, 0.0153], ["N", 0.5035, 0.8387, 0.0152], ["N", 0.5007, 0.3341, 0.0134], ["N", 0.6708, 0.6703, 0.0154], ["N", 0.8388, 0.0069, 0.0122], ["N", 0.667, 0.1689, 0.013], ["N", 0.8336, 0.5012, 0.0104], ["N", 0.0024, 0.8364, 0.0095], ["N", 0.0057, 0.3369, 0.014], ["Ga", 0.1656, 0.667, 0.0543], ["Ga", 0.3317, 0.9985, 0.0545], ["Ga", 0.1666, 0.1665, 0.055], ["Ga", 0.3335, 0.5005, 0.0556], ["Ga", 0.5009, 0.8344, 0.0555], ["Ga", 0.5002, 0.3328, 0.0545], ["Ga", 0.668, 0.6675, 0.0554], ["Ga", 0.8356, 0.002, 0.0536], ["Ga", 0.6669, 0.1672, 0.054], ["Ga", 0.833, 0.5003, 0.0532], ["Ga", 0.0011, 0.8346, 0.0524], ["Ga", 0.0008, 0.3339, 0.0546], ["N", 0.0, 0.5, 0.068], ["N", 0.1667, 0.8333, 0.068], ["N", 0.0, 0.0, 0.068], ["N", 0.1667, 0.3333, 0.068], ["N", 0.3333, 0.6667, 0.068], ["N", 0.3333, 0.1667, 0.068], ["N", 0.5, 0.5, 0.068], ["N", 0.6667, 0.8333, 0.068], ["N", 0.5, 0.0, 0.068], ["N", 0.6667, 0.3333, 0.068], ["N", 0.8333, 0.6667, 0.068], ["N", 0.8333, 0.1667, 0.068], ["Ga", 0.0, 0.5, 0.109], ["Ga", 0.1667, 0.8333, 0.109], ["Ga", 0.0, 0.0, 0.109], ["Ga", 0.1667, 0.3333, 0.109], ["Ga", 0.3333, 0.6667, 0.109], ["Ga", 0.3333, 0.1667, 0.109], ["Ga", 0.5, 0.5, 0.109], ["Ga", 0.6667, 0.8333, 0.109], ["Ga", 0.5, 0.0, 0.109], ["Ga", 0.6667, 0.3333, 0.109], ["Ga", 0.8333, 0.6667, 0.109], ["Ga", 0.8333, 0.1667, 0.109], ["N", 0.1667, 0.6667, 0.1225], ["N", 0.3333, 1.0, 0.1225], ["N", 0.1667, 0.1667, 0.1225], ["N", 0.3333, 0.5, 0.1225], ["N", 0.5, 0.8333, 0.1225], ["N", 0.5, 0.3333, 0.1225], ["N", 0.6667, 0.6667, 0.1225], ["N", 0.8333, 1.0, 0.1225], ["N", 0.6667, 0.1667, 0.1225], ["N", 0.8333, 0.5, 0.1225], ["N", 0.0, 0.8333, 0.1225], ["N", 1.0, 0.3333, 0.1225], ["Ga", 0.1667, 0.6667, 0.1635], ["Ga", 0.3333, 1.0, 0.1635], ["Ga", 0.1667, 0.1667, 0.1635], ["Ga", 0.3333, 0.5, 0.1635], ["Ga", 0.5, 0.8333, 0.1635], ["Ga", 0.5, 0.3333, 0.1635], ["Ga", 0.6667, 0.6667, 0.1635], ["Ga", 0.8333, 1.0, 0.1635], ["Ga", 0.6667, 0.1667, 0.1635], ["Ga", 0.8333, 0.5, 0.1635], ["Ga", 0.0, 0.8333, 0.1635], ["Ga", 1.0, 0.3333, 0.1635], ["N", 0.0, 0.5, 0.177], ["N", 0.1667, 0.8333, 0.177], ["N", 0.0, 0.0, 0.177], ["N", 0.1667, 0.3333, 0.177], ["N", 0.3333, 0.6667, 0.177], ["N", 0.3333, 0.1667, 0.177], ["N", 0.5, 0.5, 0.177], ["N", 0.6667, 0.8333, 0.177], ["N", 0.5, 0.0, 0.177], ["N", 0.6667, 0.3333, 0.177], ["N", 0.8333, 0.6667, 0.177], ["N", 0.8333, 0.1667, 0.177], ["Ga", 0.0, 0.5, 0.2181], ["Ga", 0.1667, 0.8333, 0.2181], ["Ga", 0.0, 0.0, 0.2181], ["Ga", 0.1667, 0.3333, 0.2181], ["Ga", 0.3333, 0.6667, 0.2181], ["Ga", 0.3333, 0.1667, 0.2181], ["Ga", 0.5, 0.5, 0.2181], ["Ga", 0.6667, 0.8333, 0.2181], ["Ga", 0.5, 0.0, 0.2181], ["Ga", 0.6667, 0.3333, 0.2181], ["Ga", 0.8333, 0.6667, 0.2181], ["Ga", 0.8333, 0.1667, 0.2181], ["N", 0.1667, 0.6667, 0.2315], ["N", 0.3333, 1.0, 0.2315], ["N", 0.1667, 0.1667, 0.2315], ["N", 0.3333, 0.5, 0.2315], ["N", 0.5, 0.8333, 0.2315], ["N", 0.5, 0.3333, 0.2315], ["N", 0.6667, 0.6667, 0.2315], ["N", 0.8333, 1.0, 0.2315], ["N", 0.6667, 0.1667, 0.2315], ["N", 0.8333, 0.5, 0.2315], ["N", 0.0, 0.8333, 0.2315], ["N", 1.0, 0.3333, 0.2315], ["H", 0.3333, 1.0, 0.2529], ["H", 0.1667, 0.1667, 0.2529], ["H", 0.3333, 0.5, 0.2529], ["H", 0.5, 0.8333, 0.2529], ["H", 0.6667, 0.6667, 0.2529], ["H", 0.6667, 0.1667, 0.2529], ["H", 0.8333, 0.5, 0.2529], ["H", 0.0, 0.8333, 0.2529], ["H", 1.0, 0.3333, 0.2529], ["O", 0.2876, 0.5318, 0.7736], ["O", 0.8983, 0.0945, 0.7645], ["O", 0.3793, 0.4862, 0.6797], ["Al", 0.3887, 0.1262, 0.7921], ["Al", 0.6847, 0.5698, 0.6471], ["O", 0.6144, 0.2988, 0.9599], ["B", 0.7455, 0.5048, 0.6906], ["O", 0.8364, 0.5615, 0.6677], ["O", 0.5291, 0.4278, 0.7351], ["Al", 0.9046, 0.1342, 0.8045], ["O", 0.1362, 0.6474, 0.6789], ["O", 0.0021, 0.5214, 0.6258], ["O", 0.4594, 0.8162, 0.6735], ["O", 0.303, 0.2336, 0.7797], ["O", 0.0899, 0.2623, 0.7999], ["O", 0.7833, 0.4924, 0.7157], ["O", 0.4087, 0.0395, 0.8587], ["Al", 0.6536, 0.8504, 0.7445], ["Al", 0.4946, 0.042, 0.8897], ["B", 0.7912, 0.1242, 0.8615], ["Al", 0.4483, 0.3817, 0.7687], ["B", 0.1822, 0.2108, 0.6993], ["O", 0.5503, 0.3025, 0.779], ["O", 0.9395, 0.6506, 0.9226], ["O", 0.0771, 0.7031, 0.7672], ["O", 0.0881, 0.7967, 0.722], ["Al", 0.1434, 0.1521, 0.6412], ["O", 0.2231, 0.0273, 0.8087], ["B", 0.3306, 0.5083, 0.8563], ["Al", 0.465, 0.1327, 0.9486], ["Al", 0.178, 0.4464, 0.8025], ["Al", 0.4469, 0.4476, 0.9013], ["O", 0.8525, 0.232, 0.9631], ["B", 0.0276, 0.2975, 0.7119], ["O", 0.7666, 0.7571, 0.6679], ["B", 0.6478, 0.6818, 0.9613], ["B", 0.2861, 0.594, 0.9013], ["O", 0.2698, 0.1106, 0.6269], ["O", 0.2646, 0.5645, 0.8741], ["B", 0.758, 0.0068, 0.6389], ["B", 0.4249, 0.6184, 0.7742], ["O", 0.1841, 0.7854, 0.9582], ["O", 0.643, 0.1245, 0.8619], ["Al", 0.1385, 0.8775, 0.7853], ["B", 0.9529, 0.2041, 0.9073], ["Al", 0.1525, 0.8223, 0.689], ["O", 0.9782, 0.1012, 0.9052], ["Al", 0.3532, 0.4916, 0.6449], ["O", 0.8173, 0.1308, 0.6254], ["O", 0.3547, 0.6792, 0.9644], ["O", 0.0129, 0.4804, 0.959], ["O", 0.915, 0.4405, 0.8686], ["Al", 0.0719, 0.6364, 0.9356], ["O", 0.315, 0.9544, 0.6767], ["O", 0.7568, 0.8051, 0.765], ["Al", 0.9171, 0.9554, 0.7526], ["Al", 0.3538, 0.8174, 0.9426], ["O", 0.9908, 0.9997, 0.6266], ["O", 0.1116, 0.2457, 0.7192], ["O", 0.0541, 0.0777, 0.961], ["Al", 0.8445, 0.435, 0.6462], ["B", 0.4592, 0.795, 0.7016], ["O", 0.074, 0.5753, 0.7275], ["O", 0.7501, 0.304, 0.7561], ["O", 0.7696, 0.0139, 0.6687], ["O", 0.8812, 0.2127, 0.8389], ["O", 0.3486, 0.9622, 0.7719], ["O", 0.05, 0.4979, 0.809], ["O", 0.432, 0.9036, 0.912], ["Al", 0.4521, 0.4086, 0.7008], ["Al", 0.1638, 0.6411, 0.6416], ["O", 0.535, 0.1479, 0.8166], ["O", 0.3248, 0.1468, 0.9627], ["O", 0.7828, 0.5661, 0.7729], ["O", 0.072, 0.9747, 0.7654], ["O", 0.7472, 0.7154, 0.8213], ["Al", 0.267, 0.9632, 0.6421], ["O", 0.6043, 0.1091, 0.6894], ["O", 0.2311, 0.3637, 0.965], ["Al", 0.7852, 0.1606, 0.7545], ["O", 0.2007, 0.7995, 0.624], ["O", 0.6955, 0.4072, 0.6266], ["O", 0.6837, 0.878, 0.6269], ["O", 0.7732, 0.7989, 0.9091], ["O", 0.5179, 0.5307, 0.6283], ["O", 0.4876, 0.7588, 0.7665], ["O", 0.763, 0.6617, 0.9602], ["Al", 0.9191, 0.8357, 0.6467], ["O", 0.8565, 0.3166, 0.6651], ["O", 0.626, 0.4933, 0.9126], ["B", 0.0966, 0.5455, 0.7013], ["Al", 0.7299, 0.8602, 0.6896], ["Al", 0.44, 0.8932, 0.7538], ["Al", 0.9371, 0.5881, 0.7955], ["Al", 0.6884, 0.2717, 0.7941], ["O", 0.5175, 0.5533, 0.9643], ["O", 0.9592, 0.8866, 0.8642], ["O", 0.3275, 0.3026, 0.9197], ["O", 0.9592, 0.0083, 0.8122], ["O", 0.3765, 0.8121, 0.7205], ["O", 0.6109, 0.4686, 0.6805], ["O", 0.5196, 0.1806, 0.9134], ["O", 0.2135, 0.3269, 0.6275], ["B", 0.0781, 0.6929, 0.7386], ["Al", 0.9165, 0.8431, 0.83], ["O", 0.8273, 0.6936, 0.6233], ["O", 0.3826, 0.5662, 0.9158], ["O", 0.0049, 0.761, 0.8104], ["O", 0.5145, 0.5622, 0.7802], ["O", 0.7709, 0.996, 0.8661], ["B", 0.5274, 0.1026, 0.8438], ["Al", 0.6516, 0.3542, 0.9235], ["O", 0.57, 0.7741, 0.7106], ["O", 0.0772, 0.8673, 0.6608], ["O", 0.4573, 0.0117, 0.6314], ["O", 0.2964, 0.496, 0.8294], ["O", 0.018, 0.3198, 0.9257], ["Al", 0.7954, 0.6664, 0.9194], ["Al", 0.7067, 0.6636, 0.788], ["Al", 0.3541, 0.5291, 0.9516], ["O", 0.625, 0.9976, 0.7467], ["O", 0.8231, 0.9262, 0.7203], ["Al", 0.9198, 0.3916, 0.8342], ["O", 0.7642, 0.1619, 0.7929], ["O", 0.462, 0.9845, 0.9635], ["O", 0.8595, 0.2205, 0.889], ["O", 0.8072, 0.3711, 0.9139], ["Al", 0.21, 0.2054, 0.9457], ["O", 0.4193, 0.4691, 0.8671], ["Al", 0.695, 0.4259, 0.7475], ["Al", 0.8684, 0.9362, 0.8857], ["B", 0.9546, 0.3386, 0.9487], ["O", 0.1071, 0.1455, 0.6757], ["Al", 0.7783, 0.1753, 0.6857], ["O", 0.2932, 0.6043, 0.6287], ["Al", 0.4835, 0.9847, 0.6685], ["B", 0.8619, 0.354, 0.8901], ["O", 0.3139, 0.238, 0.7033], ["O", 0.6555, 0.805, 0.9644], ["Al", 0.1319, 0.1174, 0.7949], ["O", 0.2185, 0.6459, 0.9178], ["O", 0.0884, 0.4216, 0.6963], ["O", 0.8028, 0.422, 0.814], ["O", 0.884, 0.2248, 0.7172]]}, "definitions": "The barrier for holes is the channel's valence edge less the insulator's, and that for electrons is the insulator's conduction edge less the channel's. By our own rule, the glass's valence edge passes over one filled level for every 20 anions, which in oxides usually puts it 0.2 to 0.7 eV under the highest, and with nitrogen can put it further. Its conduction edge passes over up to as many empty levels that are spread over fewer than ten atoms.", "run_times": ["r²SCAN and HSE06 on the channel's crystal (4 atoms): 11 s on 16 vCPUs (Intel Xeon).", "melt, quench and vibrations of the glass with PET-MAD, 6 runs (125 atoms): 1,975 to 2,068 s each on 4 vCPUs (AMD EPYC).", "r²SCAN relaxation of the glass in the DFT code, 6 runs (125 atoms): 173 to 475 s each on 16 vCPUs (AMD EPYC, Intel Xeon).", "levels of the glass in the DFT code, once with HSE06 and twice with dielectric-dependent PBE0, 6 runs (125 atoms): 209 to 806 s each on 16 vCPUs (AMD EPYC).", "melt and quench of the insulator on the channel with PET-MAD, 10 runs (312 atoms): 1,537 to 1,995 s each on 16 vCPUs (AMD EPYC).", "r²SCAN relaxation of the stack in the DFT code, 10 runs (402 atoms): 448 to 1,365 s each on 16 vCPUs (AMD EPYC, Intel Xeon)."]}